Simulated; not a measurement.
{"fragment": "Si(CH3)(N(C(CH3)(NCH3))(CH3))", "formula": "SiC5H12N2", "face": "Co(0001)", "about": "Part of a network of reactions for the thermal atomic layer deposition of Co on itself. The slab was cut from the crystal at rev-vdW-DF2's lattice (a = 2.478, c = 4.003 Å), and is 6.0 Å thick, with its lowest 50% of atoms held. It's a magnet in rev-vdW-DF2, with up to 1.7 μB on an atom, and the learned potentials that proposed its structures take no spin. In rev-vdW-DF2's tests of this slab with Cl, CO and an adatom, a finer k-mesh than the energies' moved an energy of adsorption by up to 0.02 eV (1.2%), a wider cell (where the site was the same) by 0.01 eV (0.7%), and more held layers by 0.02 eV (0.9%), where the percentages are of those energies' mean size. r²SCAN+rVV10 makes the clean slab a stronger magnet than rev-vdW-DF2 does (1.80 μB an atom against 1.67), and can stand apart on it: counted from CH₄ and H₂, it puts a C atom 0.67 eV higher, against at most 0.13 on the pure metals without spin.", "method": "Plane-wave PAW DFT. rev-vdW-DF2 made the structures and vibrations, from starts that learned potentials proposed, and r²SCAN+rVV10, optB88-vdW and RPBE are single points on those structures. optB88-vdW is close kin to rev-vdW-DF2, so their agreement shows little, and RPBE has no dispersion, so it binds large fragments too weakly. A star marks what is adsorbed. Each fragment is alone in its cell on a clean face, where a film that grows is crowded and rough. Energies are electronic, with no zero-point energy unless they say so. The slab is Co64, with its lowest 32 atoms held, in a cell of 0.85 nm² by 25 Å, with a dipole correction. Its k-mesh is 2×2 shifted for structures and 3×3 shifted for energies, which are extrapolated from a Gaussian smearing of 0.2 eV. Each energy had a search for lower electronic states. rev-vdW-DF2's also tested for a magnet, and the other methods have spin only where it found one. Free molecules and solids were relaxed in rev-vdW-DF2 too, in cells and meshes of their own, and each method has one cutoff for them and the slab. Atoms count as bonded within 1.22 times the sum of their covalent radii plus 0.1 Å, and hollows of different stacking aren't told apart. Wavenumbers are with the slab held still, so by the reduced mass the stretch of a bond to one of its atoms is too low, by up to about half where that atom is much the lighter.", "search": "The learned potential PET-MAD relaxed 112 starts, which were made by docking it at random sites. It then tried 96 changes to the lowest. Another learned potential relaxed 144 more starts. DFT relaxed 4 of the proposed structures.", "known_errors": ["Against 9 binding energies of H, O and small molecules on Ru, Rh and Ir, derived from measurements, the mean absolute error was 0.33 eV (29% of the mean size) in rev-vdW-DF2, 0.49 (43%) in r²SCAN+rVV10, 0.33 (29%) in optB88-vdW and 0.29 (25%) in RPBE. In rev-vdW-DF2, all of them were too strong. RPBE's error is mostly that of NH₃ and two alkanes, which it binds too weakly or not at all. In rev-vdW-DF2, 7 differences between them of over 0.2 eV (0.61 on average) were 25% off, and 100% had the right sign. So rev-vdW-DF2 missed our pass mark (0.2 eV and 25%, with differences under 50% off and 85% right in sign). Trends between faces are barely tested. No measured case had a halogen, a precursor or a large ligand, or was on Mo or a compound.", "A random 75 early fragments were searched again, about three times as hard and from another seed. In rev-vdW-DF2 that found a state over 0.1 eV lower (3% of a mean formation energy) in 6 of them, by at most 0.8 eV. The larger ones among them had had about 50 to 65 starts on PET-MAD, where later ones have 112."], "first_starts_that_became_something_else_on_PET-MAD": {"Si(CH3)(N(C(CH2)(NCH3))(CH3))* + H*": 5, "[CH3][N]1[C]2([CH3])[N]([CH3])[Si]12[CH3]*": 3}, "formation_energy_eV": {"reaction": "5 CH4(g) + 2 NH3(g) + SiH4(g) → Si(CH3)(N(C(CH3)(NCH3))(CH3))* + 9 H2(g)", "rev-vdW-DF2": 2.35, "r²SCAN+rVV10": 2.94, "optB88-vdW": 2.29, "RPBE": 5.3, "range": "3.01 eV, 93% of their mean size (0.65 eV without RPBE)", "signs": "agree"}, "in_rev-vdW-DF2": {"bonded": "N to 1 Co (×2); Si to 3 Co", "bonds_to_the_slab_Å": {"N5–Co(s)": [2.01], "N11–Co(s)": [2.19], "Si16–Co(s)": [2.2, 2.23, 2.55]}, "own_bonds_Å": {"C1–N5": 1.47, "N5–C6": 1.31, "C6–C7": 1.5, "C6–N11": 1.39, "N11–C12": 1.48, "N11–Si16": 1.92, "Si16–C17": 1.89}, "bader_charge_e": 0.15, "bader_charges_e": {"C1": 0.31, "N5": -1.12, "C6": 0.97, "C7": 0.01, "N11": -1.31, "C12": 0.29, "Si16": 1.5, "C17": -0.69}, "work_function_eV": {"clean": 5.21, "with_it": 3.34}, "d_band_centre_of_the_bonded_atoms_when_clean_eV": -1.39, "moment_of_the_cell_μB": {"clean": 106.89, "with_it": 105.12}, "largest_move_of_a_slab_atom_Å": 0.16, "wavenumbers_cm-1": "55 77 86 97 101 138 147 155 180 193 203 222 252 274 292 347 355 408 429 510 537 611 679 706 757 792 935 996 1013 1074 1091 1097 1106 1132 1203 1275 1350 1369 1388 1394 1399 1402 1416 1423 1433 1444 1457 1538 2885 2900 2922 2940 2947 2967 2969 2973 2997 3002 3020 3076", "poses_and_their_eV_above_it_on_the_structures_mesh": [["N to 2 Co; C to 1 Co; N to 1 Co; Si to 4 Co", 0.0], ["N to 1 Co (×2); Si to 3 Co", 0.0], ["N to 2 Co; C to 1 Co; N to 1 Co; Si to 3 Co", 0.01], ["N to 2 Co; C to 1 Co; N to 1 Co; Si to 3 Co", 0.1]], "structure_Å": "C1 0.00 0.00 2.85; H2 -0.75 0.81 2.81; H3 0.91 0.37 2.34; H4 0.27 -0.20 3.90; N5 -0.46 -1.20 2.15; C6 -1.18 -2.07 2.82; C7 -1.81 -1.76 4.15; H8 -2.89 -1.99 4.10; H9 -1.72 -0.70 4.41; H10 -1.39 -2.36 4.96; N11 -1.39 -3.34 2.28; C12 -2.37 -4.20 2.97; H13 -3.39 -3.80 2.86; H14 -2.35 -5.19 2.49; H15 -2.13 -4.34 4.04; Si16 0.20 -4.29 1.77; C17 0.93 -4.68 3.47; H18 0.26 -5.31 4.07; H19 1.14 -3.75 4.02; H20 1.88 -5.22 3.32; Co(s) -0.22 -1.23 0.16; Co(s) -1.50 -3.39 0.09; Co(s) -0.24 -5.58 0.01; Co(s) 1.08 -3.37 -0.03"}, "run_times": ["a search for a fragment's poses with the learned potential PET-MAD (84 atoms): 993 s on 16 vCPUs (Intel Xeon).", "relaxations with a learned potential, and not DFT (84 atoms): 25 s on one shared H100.", "rev-vdW-DF2 relaxation of a slab, 5 runs (64 to 84 atoms): 82 to 616 s each on 16 vCPUs (AMD EPYC, Intel Xeon).", "rev-vdW-DF2 single point on a slab, with a search for lower electronic states, 4 runs (64 to 84 atoms): 125 to 431 s each on 16 vCPUs (AMD EPYC, Intel Xeon).", "r²SCAN+rVV10 single point on a slab, with a search for lower electronic states, 2 runs (64 to 84 atoms): 275 to 301 s each on 16 vCPUs (AMD EPYC).", "optB88-vdW single point on a slab, with a search for lower electronic states, 2 runs (64 to 84 atoms): 136 to 682 s each on 16 vCPUs (AMD EPYC, Intel Xeon).", "RPBE single point on a slab, with a search for lower electronic states, 2 runs (64 to 84 atoms): 103 to 119 s each on 16 vCPUs (AMD EPYC).", "rev-vdW-DF2 force constants of an adsorbate by finite differences in the DFT code, 4 runs (84 atoms): 531 to 4,573 s each on 16 vCPUs (AMD EPYC, Intel Xeon)."]}